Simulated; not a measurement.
{"formula": "Ba3Ca2(PO4)3F", "space_group": "P6_3/m", "property": "effective masses", "method": {"name": "r²SCAN without spin–orbit coupling or phonons, as the bare bands' conductivity masses, averaged over each edge's carriers at 300 K", "program": "The DFT code and BoltzTraP2 26.3.1", "known_error": "We have no test on bands as narrow as its holes', whose masses depend strongly on the functional, and whose real carriers often hop as small polarons, while in our tests the electrons' masses of 12 semiconductors were 8% off HSE06's."}, "notes": ["A carrier's mass is the harmonic mean over directions.", "The distance to the next band is the least at one k-point, among the states within 0.1 eV of the edge.", "The remaining notes are on the crystal's structure and ground state.", "The gap in r²SCAN is typically 20 to 30% too narrow, by our tests."], "structure": {"cell": {"a": 9.851, "c": 7.427}, "sites": [["Ba", "6h", 0.0263, 0.2655, 0.25], ["Ca", "4f", "1/3", "2/3", 0.5043], ["P", "6h", 0.4178, 0.3827, 0.25], ["O", "6h", 0.1399, 0.6247, 0.25], ["O", "6h", 0.5465, 0.1443, 0.25], ["O", "12i", 0.0732, 0.3514, 0.5825], ["F", "2a", 0, 0, 0.25]], "relaxed_in": "r²SCAN", "starting_structure": "a calculated one from the Open Quantum Materials Database"}, "values": {"electron_mass_mₑ": 0.54, "electron_masses_by_direction_mₑ": {"in the ab plane": 0.55, "along c": 0.52}, "electron_density_of_states_mass_mₑ": 0.53, "effective_density_of_conduction_states_at_300_K_per_cm3": 9.7e+18, "conduction_bottom_at": "Γ", "distance_to_the_next_conduction_band_eV": 0.96, "hole_mass_mₑ": 8.0, "hole_masses_by_direction_mₑ": {"in the ab plane": 45, "along c": 3.0}, "hole_density_of_states_mass_mₑ": 12, "effective_density_of_valence_states_at_300_K_per_cm3": 1.1e+21, "valence_top_at": "M", "distance_to_the_next_valence_band_eV": 0.0}, "ground_state": {"method": "r²SCAN", "program": "dft", "energy_above_hull_meV_per_atom": 28, "magnetic_order": "none"}, "notes_on_the_results": {"notes": ["The valence band comes within 0.02 eV of its top at Γ too."]}, "run_times": {"this_property": ["r²SCAN single point with band energies, 5 runs (42 atoms, 3×3×3 k-mesh): from 17 s (bands at 20 k-points) to 92 s (bands at 320 k-points) on 16 vCPUs (AMD EPYC), summing to 4.8 min.", "r²SCAN single point with band energies (42 atoms, 3×3×3 k-mesh, bands at 1 k-point): 25 s on 4 vCPUs (AMD EPYC).", "BoltzTraP2, band interpolation and Boltzmann transport (42 atoms, 14 bands, 209 irreducible k-points): 4 s on 4 vCPUs (AMD EPYC).", "Together these used 79 vCPU-minutes."]}}